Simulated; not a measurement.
{"series": "AlN with n Y on cation sites, in a cell of 48 formula units, stress-free", "what_changes": "the number n", "about": "These values are gathered from the members' own records, and the series may have further members that aren't given here. A pair of members is compared in the methods that have both. The methods disagree on it if two put it in opposite orders, each by more than any stated margin, and it's otherwise too close to tell if one is within that margin. Signs are counted likewise. A percentage is null where the mean size is within the margin. Agreement between methods doesn't show that they're right.", "quantities": [{"quantity": "the rock salt phase's energy over the wurtzite phase's, in meV per formula unit", "methods_and_checks": ["DFT, from structures that the learned potential PET-MAD proposed. Each semilocal functional has its own relaxations, and any other method is a single point on those of r²SCAN+rVV10. Rock salt's cations are always quasi-random. The nearest checks against measurements follow, for r²SCAN+rVV10. The dopant's share past which rock salt is lower than wurtzite, against where it first appears in films: 33% off on 4 values (mark 25%). This missed our marks. It's 49% against 35 to 40% in AlScN, 37% against 58% in ZnMgO, and 19% against 30% in AlCrN."], "members": [{"member": "n = 0 (Al48N48)", "r²SCAN+rVV10": 300.9, "r²SCAN": 342.2, "PBEsol": 208.7, "LDA": 194.0, "HSE06": 290.4, "RPA@r²SCAN": 313.4}, {"member": "n = 2 (Al46Y2N48)", "r²SCAN+rVV10": 331.1, "r²SCAN": 372.6, "PBEsol": 232.9, "LDA": 221.5, "HSE06": 320.7}, {"member": "n = 4 (Al44Y4N48)", "r²SCAN+rVV10": 336.8, "r²SCAN": 378.3, "PBEsol": 236.9, "LDA": 227.2, "HSE06": 328.3}, {"member": "n = 8 (Al40Y8N48)", "r²SCAN+rVV10": 365.4, "r²SCAN": 406.0, "PBEsol": 264.9, "LDA": 258.6, "HSE06": 361.1}, {"member": "n = 12 (Al36Y12N48)", "r²SCAN+rVV10": 345.0, "r²SCAN": 381.5, "PBEsol": 255.5, "LDA": 249.3, "HSE06": 346.9}, {"member": "n = 16 (Al32Y16N48)", "note": "Its own record lists a doubt. In r²SCAN, the rock salt phase distorted past our own limit of 0.40 Å rms.", "r²SCAN+rVV10": 285.5, "PBEsol": 218.7, "LDA": 211.7, "HSE06": 292.3}, {"member": "n = 20 (Al28Y20N48)", "note": "Its own record lists a doubt. In r²SCAN, the rock salt phase distorted past our own limit of 0.40 Å rms.", "r²SCAN+rVV10": 221.1, "PBEsol": 167.1, "LDA": 159.0, "HSE06": 231.7}, {"member": "n = 24 (Al24Y24N48)", "note": "Its own record lists a doubt. In r²SCAN, the rock salt phase distorted past our own limit of 0.40 Å rms.", "r²SCAN+rVV10": 203.9, "PBEsol": 153.5, "LDA": 143.9, "HSE06": 220.8}], "agreement": {"margin": 2.0, "all methods": {"on_each_member's_sign": {"agree": 8, "disagree": 0}, "on_each_pair's_order": {"agree": 27, "disagree": 1}}, "PBEsol against r²SCAN+rVV10": {"on_each_member's_sign": {"agree": 8, "disagree": 0}, "on_each_pair's_order": {"agree": 27, "disagree": 1}, "mean_difference": -81.4, "mean_absolute_difference_as_percent_of_the_mean_size": 27.3, "mean_absolute_difference_in_changes_between_members_as_percent_of_their_mean_size": 35.0}, "LDA against r²SCAN+rVV10": {"on_each_member's_sign": {"agree": 8, "disagree": 0}, "on_each_pair's_order": {"agree": 27, "disagree": 1}, "mean_difference": -90.6, "mean_absolute_difference_as_percent_of_the_mean_size": 30.3, "mean_absolute_difference_in_changes_between_members_as_percent_of_their_mean_size": 35.9}, "HSE06 against r²SCAN+rVV10": {"on_each_member's_sign": {"agree": 8, "disagree": 0}, "on_each_pair's_order": {"agree": 27, "disagree": 0, "too_close_to_tell": 1}, "mean_difference": 0.312, "mean_absolute_difference_as_percent_of_the_mean_size": 2.9, "mean_absolute_difference_in_changes_between_members_as_percent_of_their_mean_size": 18.0}, "r²SCAN against r²SCAN+rVV10": {"on_each_member's_sign": {"agree": 5, "disagree": 0}, "on_each_pair's_order": {"agree": 10, "disagree": 0}, "mean_difference": 40.3, "mean_absolute_difference_as_percent_of_the_mean_size": 12.0, "mean_absolute_difference_in_changes_between_members_as_percent_of_their_mean_size": 7.6}}}, {"quantity": "the wurtzite phase's gap, in eV", "methods_and_checks": ["DFT, from structures that the learned potential PET-MAD proposed. Each semilocal functional has its own relaxations, and any other method is a single point on those of r²SCAN+rVV10. The gap counts a defect's level. The nearest checks against measurements follow. The HSE06 gap, against AlScN, AlBN, AlYN and ZnMgO films: 12% off on 13 values (mark 10%); the changes are 39% off; 7 of 8 go the right way. This missed our marks."], "members": [{"member": "n = 0 (Al48N48)", "r²SCAN+rVV10": 4.89, "r²SCAN": 4.9, "PBEsol": 4.11, "LDA": 4.42, "HSE06": 5.63, "G₀W₀@r²SCAN": 6.42}, {"member": "n = 2 (Al46Y2N48)", "r²SCAN+rVV10": 4.6, "r²SCAN": 4.62, "PBEsol": 3.88, "LDA": 4.14, "HSE06": 5.39}, {"member": "n = 4 (Al44Y4N48)", "r²SCAN+rVV10": 4.18, "r²SCAN": 4.2, "PBEsol": 3.49, "LDA": 3.72, "HSE06": 4.96}, {"member": "n = 8 (Al40Y8N48)", "r²SCAN+rVV10": 3.88, "r²SCAN": 3.9, "PBEsol": 3.25, "LDA": 3.41, "HSE06": 4.65}, {"member": "n = 12 (Al36Y12N48)", "r²SCAN+rVV10": 3.36, "r²SCAN": 3.4, "PBEsol": 2.89, "LDA": 2.87, "HSE06": 4.14}, {"member": "n = 16 (Al32Y16N48)", "r²SCAN+rVV10": 3.16, "r²SCAN": 3.19, "PBEsol": 2.68, "LDA": 2.68, "HSE06": 3.91}, {"member": "n = 20 (Al28Y20N48)", "r²SCAN+rVV10": 2.89, "r²SCAN": 2.92, "PBEsol": 2.43, "LDA": 2.51, "HSE06": 3.6}, {"member": "n = 24 (Al24Y24N48)", "r²SCAN+rVV10": 2.62, "r²SCAN": 2.67, "PBEsol": 2.24, "LDA": 2.18, "HSE06": 3.35}], "agreement": {"margin": 0.03, "all methods": {"on_each_member's_sign": {"agree": 8, "disagree": 0}, "on_each_pair's_order": {"agree": 28, "disagree": 0}}, "r²SCAN against r²SCAN+rVV10": {"on_each_member's_sign": {"agree": 8, "disagree": 0}, "on_each_pair's_order": {"agree": 28, "disagree": 0}, "mean_difference": 0.0275, "mean_absolute_difference_as_percent_of_the_mean_size": 0.7, "mean_absolute_difference_in_changes_between_members_as_percent_of_their_mean_size": 1.5}, "PBEsol against r²SCAN+rVV10": {"on_each_member's_sign": {"agree": 8, "disagree": 0}, "on_each_pair's_order": {"agree": 28, "disagree": 0}, "mean_difference": -0.576, "mean_absolute_difference_as_percent_of_the_mean_size": 15.6, "mean_absolute_difference_in_changes_between_members_as_percent_of_their_mean_size": 17.5}, "LDA against r²SCAN+rVV10": {"on_each_member's_sign": {"agree": 8, "disagree": 0}, "on_each_pair's_order": {"agree": 28, "disagree": 0}, "mean_difference": -0.456, "mean_absolute_difference_as_percent_of_the_mean_size": 12.3, "mean_absolute_difference_in_changes_between_members_as_percent_of_their_mean_size": 3.6}, "HSE06 against r²SCAN+rVV10": {"on_each_member's_sign": {"agree": 8, "disagree": 0}, "on_each_pair's_order": {"agree": 28, "disagree": 0}, "mean_difference": 0.756, "mean_absolute_difference_as_percent_of_the_mean_size": 20.5, "mean_absolute_difference_in_changes_between_members_as_percent_of_their_mean_size": 3.4}}}, {"quantity": "the barrier to uniform reversal by the layered hexagonal structure, in meV per formula unit", "methods_and_checks": ["DFT, from structures that the learned potential PET-MAD proposed. Each semilocal functional has its own relaxations, and any other method is a single point on those of r²SCAN+rVV10. A barrier is its top over the starting state, so it leaves out the larger climb from any lower structure on the way. Barriers have no measured values. The nearest checks against measurements follow, for r²SCAN+rVV10. The steepest slope of a uniform reversal's energy against its polarisation, in stress-free cells, against alloy films' coercive fields: 4.0 times as large on 9 values (mark 50%). This missed our marks. In clamped AlScN it's 6 times. Films switch by nuclei and moving walls. That slope's relative changes, against those of coercive fields: the changes are 39% off; 12 of 14 go the right way. This met our marks."], "members": [{"member": "n = 0 (Al48N48)", "r²SCAN+rVV10": 226.2, "r²SCAN": 234.8, "PBEsol": 194.5, "LDA": 194.1, "HSE06": 223.6, "RPA@r²SCAN": 243.0}, {"member": "n = 2 (Al46Y2N48)", "r²SCAN+rVV10": 224.9, "r²SCAN": 233.8, "PBEsol": 189.0, "LDA": 188.6, "HSE06": 221.0}, {"member": "n = 4 (Al44Y4N48)", "r²SCAN+rVV10": 217.4, "r²SCAN": 226.4, "PBEsol": 178.6, "LDA": 178.2, "HSE06": 212.7}, {"member": "n = 8 (Al40Y8N48)", "r²SCAN+rVV10": 237.4, "r²SCAN": 245.9, "PBEsol": 191.1, "LDA": 192.1, "HSE06": 230.1}, {"member": "n = 12 (Al36Y12N48)", "r²SCAN+rVV10": 234.2, "r²SCAN": 241.8, "PBEsol": 188.7, "LDA": 190.7, "HSE06": 226.5}, {"member": "n = 16 (Al32Y16N48)", "r²SCAN+rVV10": 208.0, "r²SCAN": 214.2, "PBEsol": 166.6, "LDA": 168.5, "HSE06": 200.0}, {"member": "n = 20 (Al28Y20N48)", "r²SCAN+rVV10": 158.2, "r²SCAN": 163.7, "PBEsol": 124.2, "LDA": 125.2, "HSE06": 151.0}, {"member": "n = 24 (Al24Y24N48)", "r²SCAN+rVV10": 144.5, "r²SCAN": 150.8, "PBEsol": 113.0, "LDA": 113.6, "HSE06": 140.5}], "agreement": {"margin": 2.0, "all methods": {"on_each_member's_sign": {"agree": 8, "disagree": 0}, "on_each_pair's_order": {"agree": 23, "disagree": 2, "too_close_to_tell": 3}}, "r²SCAN against r²SCAN+rVV10": {"on_each_member's_sign": {"agree": 8, "disagree": 0}, "on_each_pair's_order": {"agree": 27, "disagree": 0, "too_close_to_tell": 1}, "mean_difference": 7.58, "mean_absolute_difference_as_percent_of_the_mean_size": 3.7, "mean_absolute_difference_in_changes_between_members_as_percent_of_their_mean_size": 4.2}, "PBEsol against r²SCAN+rVV10": {"on_each_member's_sign": {"agree": 8, "disagree": 0}, "on_each_pair's_order": {"agree": 24, "disagree": 2, "too_close_to_tell": 2}, "mean_difference": -38.1, "mean_absolute_difference_as_percent_of_the_mean_size": 18.5, "mean_absolute_difference_in_changes_between_members_as_percent_of_their_mean_size": 18.1}, "LDA against r²SCAN+rVV10": {"on_each_member's_sign": {"agree": 8, "disagree": 0}, "on_each_pair's_order": {"agree": 24, "disagree": 1, "too_close_to_tell": 3}, "mean_difference": -37.5, "mean_absolute_difference_as_percent_of_the_mean_size": 18.2, "mean_absolute_difference_in_changes_between_members_as_percent_of_their_mean_size": 16.5}, "HSE06 against r²SCAN+rVV10": {"on_each_member's_sign": {"agree": 8, "disagree": 0}, "on_each_pair's_order": {"agree": 27, "disagree": 0, "too_close_to_tell": 1}, "mean_difference": -5.68, "mean_absolute_difference_as_percent_of_the_mean_size": 2.8, "mean_absolute_difference_in_changes_between_members_as_percent_of_their_mean_size": 6.3}}}, {"quantity": "the barrier on the lowest free path found, in meV per formula unit", "methods_and_checks": ["DFT, from structures that the learned potential PET-MAD proposed. Each semilocal functional has its own relaxations, and any other method is a single point on those of r²SCAN+rVV10. A barrier is its top over the starting state, so it leaves out the larger climb from any lower structure on the way. On a free path the rows of atoms needn't reverse in step, so its barrier depends on the cell's size. The main method is r²SCAN+rVV10. The other methods have only the saddle that is highest in the main one. Barriers have no measured values. The nearest checks against measurements follow, for r²SCAN+rVV10. The steepest slope of a uniform reversal's energy against its polarisation, in stress-free cells, against alloy films' coercive fields: 4.0 times as large on 9 values (mark 50%). This missed our marks. In clamped AlScN it's 6 times. Films switch by nuclei and moving walls. That slope's relative changes, against those of coercive fields: the changes are 39% off; 12 of 14 go the right way. This met our marks."], "members": [{"member": "n = 0 (Al48N48)", "r²SCAN+rVV10": 95.0, "r²SCAN": 91.4, "PBEsol": 92.5, "LDA": 96.0, "HSE06": 92.0}, {"member": "n = 2 (Al46Y2N48)", "r²SCAN+rVV10": 83.3, "r²SCAN": 79.7, "PBEsol": 82.0, "LDA": 85.2, "HSE06": 80.4}, {"member": "n = 4 (Al44Y4N48)", "r²SCAN+rVV10": 74.6, "r²SCAN": 71.0, "PBEsol": 73.4, "LDA": 76.5, "HSE06": 71.4}, {"member": "n = 8 (Al40Y8N48)", "r²SCAN+rVV10": 62.7, "r²SCAN": 60.0, "PBEsol": 60.8, "LDA": 63.1, "HSE06": 59.2}, {"member": "n = 12 (Al36Y12N48)", "r²SCAN+rVV10": 58.4, "r²SCAN": 53.6, "PBEsol": 59.5, "LDA": 62.9, "HSE06": 52.9}, {"member": "n = 16 (Al32Y16N48)", "r²SCAN+rVV10": 27.7, "r²SCAN": 23.8, "PBEsol": 29.4, "LDA": 31.7, "HSE06": 22.8}, {"member": "n = 20 (Al28Y20N48)", "r²SCAN+rVV10": 32.9, "r²SCAN": 28.8, "PBEsol": 32.5, "LDA": 34.2, "HSE06": 28.0}, {"member": "n = 24 (Al24Y24N48)", "r²SCAN+rVV10": 30.7, "r²SCAN": 29.1, "PBEsol": 29.7, "LDA": 30.8, "HSE06": 27.4}], "agreement": {"margin": 2.0, "all methods": {"on_each_member's_sign": {"agree": 8, "disagree": 0}, "on_each_pair's_order": {"agree": 25, "disagree": 0, "too_close_to_tell": 3}}, "r²SCAN against r²SCAN+rVV10": {"on_each_member's_sign": {"agree": 8, "disagree": 0}, "on_each_pair's_order": {"agree": 27, "disagree": 0, "too_close_to_tell": 1}, "mean_difference": -3.49, "mean_absolute_difference_as_percent_of_the_mean_size": 6.0, "mean_absolute_difference_in_changes_between_members_as_percent_of_their_mean_size": 3.5}, "PBEsol against r²SCAN+rVV10": {"on_each_member's_sign": {"agree": 8, "disagree": 0}, "on_each_pair's_order": {"agree": 26, "disagree": 0, "too_close_to_tell": 2}, "mean_difference": -0.687, "mean_absolute_difference_as_percent_of_the_mean_size": 2.4, "mean_absolute_difference_in_changes_between_members_as_percent_of_their_mean_size": 5.5}, "LDA against r²SCAN+rVV10": {"on_each_member's_sign": {"agree": 8, "disagree": 0}, "on_each_pair's_order": {"agree": 26, "disagree": 0, "too_close_to_tell": 2}, "mean_difference": 1.89, "mean_absolute_difference_as_percent_of_the_mean_size": 3.2, "mean_absolute_difference_in_changes_between_members_as_percent_of_their_mean_size": 6.0}, "HSE06 against r²SCAN+rVV10": {"on_each_member's_sign": {"agree": 8, "disagree": 0}, "on_each_pair's_order": {"agree": 27, "disagree": 0, "too_close_to_tell": 1}, "mean_difference": -3.9, "mean_absolute_difference_as_percent_of_the_mean_size": 6.7, "mean_absolute_difference_in_changes_between_members_as_percent_of_their_mean_size": 3.8}}}, {"quantity": "the polarisation that reverses by the layered hexagonal structure, in μC/cm²", "methods_and_checks": ["DFT, from structures that the learned potential PET-MAD proposed. Each semilocal functional has its own relaxations, and any other method is a single point on those of r²SCAN+rVV10. The nearest checks against measurements follow, for r²SCAN+rVV10. The polarisation, against the remanent one of AlScN, AlBN, AlYN, AlGdN, GaScN and ZnMgO films: 7% off on 15 values (mark 10%); the changes are 37% off; 6 of 6 go the right way. This met our marks."], "members": [{"member": "n = 0 (Al48N48)", "r²SCAN+rVV10": 135.0, "r²SCAN": 134.7, "PBEsol": 133.8, "LDA": 136.0}, {"member": "n = 2 (Al46Y2N48)", "r²SCAN+rVV10": 131.5, "r²SCAN": 131.3, "PBEsol": 130.4, "LDA": 132.5}, {"member": "n = 4 (Al44Y4N48)", "r²SCAN+rVV10": 126.9, "r²SCAN": 126.7, "PBEsol": 125.7, "LDA": 127.7}, {"member": "n = 8 (Al40Y8N48)", "r²SCAN+rVV10": 120.0, "r²SCAN": 119.9, "PBEsol": 118.9, "LDA": 120.6}, {"member": "n = 12 (Al36Y12N48)", "r²SCAN+rVV10": 112.2, "r²SCAN": 112.2, "PBEsol": 111.0, "LDA": 112.5}, {"member": "n = 16 (Al32Y16N48)", "r²SCAN+rVV10": 105.6, "r²SCAN": 105.7, "PBEsol": 104.2, "LDA": 105.6}, {"member": "n = 20 (Al28Y20N48)", "r²SCAN+rVV10": 98.3, "r²SCAN": 98.8, "PBEsol": 97.1, "LDA": 98.1}, {"member": "n = 24 (Al24Y24N48)", "r²SCAN+rVV10": 83.5, "r²SCAN": 84.5, "PBEsol": 82.1, "LDA": 82.3}], "agreement": {"margin": 0.3, "all methods": {"on_each_member's_sign": {"agree": 8, "disagree": 0}, "on_each_pair's_order": {"agree": 28, "disagree": 0}}, "r²SCAN against r²SCAN+rVV10": {"on_each_member's_sign": {"agree": 8, "disagree": 0}, "on_each_pair's_order": {"agree": 28, "disagree": 0}, "mean_difference": 0.1, "mean_absolute_difference_as_percent_of_the_mean_size": 0.3, "mean_absolute_difference_in_changes_between_members_as_percent_of_their_mean_size": 2.3}, "PBEsol against r²SCAN+rVV10": {"on_each_member's_sign": {"agree": 8, "disagree": 0}, "on_each_pair's_order": {"agree": 28, "disagree": 0}, "mean_difference": -1.22, "mean_absolute_difference_as_percent_of_the_mean_size": 1.1, "mean_absolute_difference_in_changes_between_members_as_percent_of_their_mean_size": 0.6}, "LDA against r²SCAN+rVV10": {"on_each_member's_sign": {"agree": 8, "disagree": 0}, "on_each_pair's_order": {"agree": 28, "disagree": 0}, "mean_difference": 0.287, "mean_absolute_difference_as_percent_of_the_mean_size": 0.6, "mean_absolute_difference_in_changes_between_members_as_percent_of_their_mean_size": 4.0}}}]}